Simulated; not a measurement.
{"formula": "Na2CeP2", "space_group": "P-3m1", "property": "electric field gradients and quadrupole couplings", "method": {"name": "r²SCAN", "program": "dft", "known_error": "In our tests on 74 crystals, 83 quadrupole couplings of various elements lay typically 10% from the measured ones, and within 25% four times in five, though small ones can be far off."}, "notes": ["The gradients are for atoms at rest. Vzz is the tensor's principal value of largest size. A coupling is the size of eQVzz/h, for the isotope's tabulated quadrupole moment Q (Stone, IAEA, INDC(NDS)-0833, 2021).", "Spin–orbit coupling is left out, which can move the gradients at and beside Ce. In our tests it moved some heavy elements' by next to nothing, and Bi's in Bi₂Se₃ by over half.", "The remaining notes are on the crystal's structure and ground state.", "r²SCAN leaves the 4f electron of trivalent Ce at the Fermi level, which can make an insulator a metal. A partly filled 4f shell has several states in r²SCAN, and a calculation can end in one that is up to 0.1 eV per atom above the lowest."], "caution": "The crystal's structure or ground state is in some doubt; see the notes after the results.", "structure": {"cell": {"a": 4.362, "c": 7.23}, "sites": [["Na", "2d", "1/3", "2/3", 0.3744], ["Ce", "1a", 0, 0, 0], ["P", "2d", "1/3", "2/3", 0.8016]], "relaxed_in": "r²SCAN", "starting_structure": "a calculated one from the Alexandria database"}, "values": {"sites": {"Na": {"Vzz_1e21_V_per_m2": 0.127, "asymmetry": 0.0, "Vzz_axis": "along c (towards a neighbouring P)", "isotope": "23Na", "quadrupole_coupling_size_MHz": 0.318, "highest_NQR_line_MHz": 0.159}, "Ce": {"Vzz_1e21_V_per_m2": 9.25, "asymmetry": 0.0}, "P": {"Vzz_1e21_V_per_m2": 1.9, "asymmetry": 0.0}}}, "ground_state": {"method": "r²SCAN", "program": "dft", "energy_above_hull_meV_per_atom": 43, "magnetic_order": "none"}, "notes_on_the_results": {"notes": ["The remaining notes are on the crystal's structure and ground state.", "At its size, the gap in r²SCAN is typically 20 to 40% too narrow, by our tests, and can be under half the real one.", "Its Ce comes out tetravalent, with no moment, which is doubtful in a compound without N, O, F or Cl: in our tests Ce was trivalent in all 30 such compounds that had a gap and a measured structure, though most of their formulas ask for that. So the real crystal, if it exists, may have moments on Ce, and then a narrower gap or none, whatever the method's usual error."]}, "run_times": {"this_property": ["r²SCAN single point with electric field gradients (5 atoms, 375 k-points): 23 s on 4 vCPUs (Intel Xeon)."]}}